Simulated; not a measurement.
{"formula": "Mg2In3VS8", "space_group": "R-3m", "property": "band gap and magnetic moments under pressure", "method": {"name": "r²SCAN, from cells of slightly less and more volume with the shape and atoms relaxed, at 0 K", "program": "dft", "known_error": "In our tests of r²SCAN on nine mostly stiff crystals without moments, the gap's dE/d ln V was on average 1.0 eV from the measured one and its dE/dP 7 meV per GPa, though a soft crystal's error per GPa can be many times that, and those tests say nothing of a magnet's slopes."}, "notes": ["The remaining notes are on the crystal's structure and ground state.", "r²SCAN can choose the wrong magnetic order, or give one to a crystal that really has none."], "caution": "Some of these results are doubtful; see the notes after them.", "structure": {"cell": {"a": 7.566, "c": 18.407}, "sites": [["Mg", "6c", 0, 0, 0.3755], ["In", "9d", 0.5, 0, 0.5], ["V", "3a", 0, 0, 0], ["S", "6c", 0, 0, 0.2428], ["S", "18h", 0.1528, 0.8472, 0.0807]], "relaxed_in": "r²SCAN", "starting_structure": "a calculated one from the Alexandria database"}, "values": {"gap_slope_with_pressure_meV_per_GPa": -11.6, "gap_slope_with_log_volume_eV": 0.87, "least_direct_gap_slope_with_log_volume_eV": 0.83, "log_moment_slope_with_log_volume": 0.24, "hydrostatic_bulk_modulus_GPa": 75.1}, "ground_state": {"method": "r²SCAN", "program": "dft", "energy_above_hull_meV_per_atom": 30, "band_gap_eV": 0.64, "magnetic_order": "antiferromagnetic"}, "notes_on_the_results": {"notes": ["With 2% less and more volume (steps of 0.02 in ln V), and the shape and atoms relaxed, in the same magnetic order, the pressure changes by +1.57 and −1.44 GPa, which is a bulk modulus of 75.1 GPa. Each 1% of volume changes a by 0.33% and c by 0.35%.", "The r²SCAN gap changes by −18 meV when squeezed and by +17 meV when stretched, so dE/d ln V is 0.87 eV and dE/dP is −11.6 meV per GPa.", "The least direct gap changes by −17 meV when squeezed and by +16 meV when stretched, so its dE/d ln V is 0.83 eV and its dE/dP is −11.1 meV per GPa.", "The integral of the spin density's size, which is 0.17 μB per atom, changes by −0.47% when squeezed and by +0.49% when stretched, so d ln m/d ln V is 0.24.", "A slope of under 1 eV in the volume is within the method's error, so even its sign is unsure.", "The remaining notes are on the crystal's structure and ground state.", "In its magnetic order, a distortion strains the crystal by up to 0.4% and shifts atoms by up to 0.02 Å, which is averaged out in the structure that is given.", "Without a U, the gap in r²SCAN of a compound with moments on an open d shell can be several times too narrow."]}, "run_times": {"this_property": ["r²SCAN relaxation in a fixed cell, 7 runs (28 atoms, 72 k-points, spin-polarised): from 37 s (2 steps) to 63 s (4 steps) on 16 vCPUs (AMD EPYC), summing to 5.9 min.", "r²SCAN single point with band energies, 3 runs (28 atoms, 72 k-points, bands at 39 k-points, spin-polarised): 43 to 57 s each on 16 vCPUs (AMD EPYC), summing to 2.5 min.", "Together these used 2.2 vCPU-hours."]}}